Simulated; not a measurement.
{"formula": "ZrCo4Ni", "space_group": "F-43m", "property": "optical response and colour of a metal", "method": {"name": "r²SCAN", "program": "dft", "known_error": "In our tests on 21 metals, its reflectance near 633 nm missed the measured one by 4 percentage points in the median, but by 19 to 28 in copper, TiN and AuAl₂, and in an earlier test by 38 in VN."}, "notes": ["The spectrum is that of independent particles, without local fields or spin–orbit coupling. The free electrons' damping isn't calculated, but taken as 0.1 eV. The transitions between bands are smeared by 0.1 eV, and their lifetimes, which would smooth peaks and dips, are left out.", "A reflectance is a flat surface's at normal incidence, and the colour is that of its mirror reflection in daylight. They and ε are means over polarisations. The film is free-standing and has that mean ε, and the sunlight is AM1.5G. The sphere is far smaller than the wavelength, and a value for a range is a mean over photon energy. The dip is the lowest clear local minimum from 390 to 750 nm, and its place is only rough.", "These are the figures of the magnetic order that is given, and can change much with that order. The plasma energy and colour can be far off if the moments are false.", "The lowest plasmon is taken as the first energy at which ε₁ rises through zero with an ε₂ under 2, or under 5 if that zero is sharp. The strongest peak of energy loss can lie far higher. Over 8 eV ε₁ often grazes zero, so the plasmon can be many eV wide, and another zero could have counted. Its energy hasn't been tested against measurement.", "The remaining notes are on the crystal's structure and ground state.", "r²SCAN puts the magnetic metals Cr, Fe and Co too low in energy beside many of their compounds, so one that has been made can seem unstable, most of all where that element is among its competing phases.", "r²SCAN can give a metal moments that are too large, or that the real one lacks, and can choose the wrong order."], "values": {"unscreened_plasma_energy_of_free_electrons_eV": 3.44, "lowest_plasmon_eV": 10.13, "interband_onset_eV": null, "reflectance_percent": {"450 nm": 62, "550 nm": 57, "633 nm": 58, "650 nm": 58}, "permittivity_at_633_nm": {"ε1": -1.9, "ε2": 24}, "dip_in_reflectance": {"wavelength_nm": 530, "reflectance_percent": 56}, "interband_ε2": {"0.5 eV": 86, "0.75 eV": 59, "1 eV": 68, "1.25 eV": 45, "1.5 eV": 32, "2 eV": 24, "3 eV": 15, "5 eV": 9.1}, "plasmonic_quality_−ε1/ε2_at_633_nm": 0.08, "colour_CIELAB": {"L*": 80, "a*": 3, "b*": -4, "C*": 5}, "sunlight_absorbed_by_an_opaque_piece_percent": 36, "daylight_through_a_10_nm_film_percent": 19, "absorption_of_a_small_sphere_in_water_um2_per_um3": {"400 to 700 nm": 12, "700 to 1350 nm": 3.8}, "mean_interband_ε2_from_800_to_2500_nm": 56}, "structure": {"cell": {"a": 6.703}, "sites": [["Zr", "4a", 0, 0, 0], ["Co", "16e", 0.6242, 0.6242, 0.6242], ["Ni", "4c", 0.25, 0.25, 0.25]], "relaxed_in": "r²SCAN", "starting_structure": "a calculated one from the Alexandria database"}, "ground_state": {"method": "r²SCAN", "program": "dft", "energy_above_hull_meV_per_atom": 93, "magnetic_order": "ferromagnetic"}, "notes_on_the_results": {"notes": ["The mean ε₁ first rises through zero at 0.76 eV, but with an ε₂ of 61 that is too damped to count as a plasmon. The lowest zero that is sharp, or has little loss, is the plasmon at 10.13 eV.", "The mean ε₂ of the transitions between bands is already over 1 at 0.3 eV, the lowest energy that is looked at, so no onset is given. A clear window, in which it stays under 1 just above the plasmon, is looked for only where the plasmon lies under 5 eV.", "The absorption of a small sphere of it in water has no strong, clear peak between 0.5 and 5 eV, but rises to 59 μm² per μm³ by 5 eV. The sphere's plasmon needs ε₁ near −3.5 and a small ε₂."]}, "run_times": {"this_property": ["r²SCAN single point with independent-particle optics (6 atoms, 11×11×11 k-mesh, 108 bands, k·p interpolation between the k-points, spin-polarised): 2.6 min on 4 vCPUs (Intel Xeon)."]}}